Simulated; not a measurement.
{"formula": "HfTiIr", "space_group": "Imma", "property": "electric field gradients and quadrupole couplings", "method": {"name": "r²SCAN", "program": "dft", "known_error": "These runs use's own PAW data, which differ from the ground state's."}, "notes": ["The gradients are for atoms at rest. Vzz is the tensor's principal value of largest size. A coupling is the size of eQVzz/h, for the isotope's tabulated quadrupole moment Q (Stone, IAEA, INDC(NDS)-0833, 2021).", "Spin–orbit coupling is left out, which can move the gradients at and beside Hf and Ir. In our tests it moved some heavy elements' by next to nothing, and Bi's in Bi₂Se₃ by over half."], "caution": "Some of these results are doubtful; see the notes after them.", "values": {"sites": {"Hf": {"Vzz_1e21_V_per_m2": 12.0, "asymmetry": 0.02, "isotope": "177Hf", "quadrupole_coupling_size_MHz": 979, "highest_NQR_line_MHz": 210}, "Ti": {"Vzz_1e21_V_per_m2": 3.05, "asymmetry": 0.1, "isotope": "49Ti", "quadrupole_coupling_size_MHz": 18.2, "highest_NQR_line_MHz": 3.89}, "Ir": {"Vzz_1e21_V_per_m2": -19.5, "asymmetry": 0.22, "Vzz_axis": "at 71° to its shortest bond (to Ti)", "isotope": "191Ir", "quadrupole_coupling_size_MHz": 385, "highest_NQR_line_MHz": 194}}}, "structure": {"cell": {"a": 5.309, "b": 5.464, "c": 7.102}, "sites": [["Hf", "4e", 0, 0.25, 0.6314], ["Ti", "4c", 0.25, 0.25, 0.25], ["Ir", "4a", 0, 0, 0]], "relaxed_in": "r²SCAN", "starting_structure": "a calculated one from the Alexandria database"}, "ground_state": {"method": "r²SCAN", "program": "dft", "energy_above_hull_meV_per_atom": 0, "magnetic_order": "none"}, "notes_on_the_results": {"notes": ["By Löwdin's projections in the DFT code, Ir's d orbitals hold 7.94 electrons, and dxy + dx²−y² − (dxz + dyz)/2 − dz² is +0.03, with z along the axis of Vzz. These counts move charge from anions to cations, so they compare only between sites with like neighbours, and to about 0.03 electron. A positive imbalance makes Vzz more positive, but uneven p orbitals, which aren't counted, often outweigh it.", "The gradient at Ir is less sure than the known error says.", "At Hf and Ti, a coarser mesh of k-points may change the gradient by up to a quarter, or by 0.04 × 10²¹ V/m² where it is small."]}, "run_times": {"this_property": ["r²SCAN single point with electric field gradients (6 atoms, 3,888 k-points): 2.3 min on 4 vCPUs (Intel Xeon).", "r²SCAN single point with electric field gradients on a coarser k-mesh as a check (6 atoms, 12×12×12 k-mesh): 41 s on 4 vCPUs (Intel Xeon).", "r²SCAN single point (6 atoms, 10×10×10 k-mesh): 29 s on 4 vCPUs (AMD EPYC).", "Together these used 14 vCPU-minutes."]}}